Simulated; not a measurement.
{"formula": "CuMg14AlO16", "space_group": "P4/mmm", "property": "band gap under pressure", "method": {"name": "r²SCAN, from cells of slightly less and more volume with the shape and atoms relaxed, at 0 K", "program": "dft", "known_error": "In our tests of r²SCAN on nine mostly stiff crystals without moments, the gap's dE/d ln V was on average 1.0 eV from the measured one and its dE/dP 7 meV per GPa, though a soft crystal's error per GPa can be many times that."}, "notes": ["The remaining notes are on the crystal's structure and ground state.", "r²SCAN binds monovalent Cu in oxides too weakly against divalent Cu and the metal, by about 0.1 eV for each Cu atom in our test against measurement. So it makes Cu₂O unstable against CuO and Cu, though the real one is stable.", "r²SCAN puts Cu's and Ag's filled d levels too high, so such a compound's gap is typically 0.8 to 1.5 eV too narrow, and can close."], "caution": "The crystal's structure or ground state is in some doubt; see the notes after the results.", "values": {"gap_slope_with_pressure_meV_per_GPa": 25.7, "gap_slope_with_log_volume_eV": -4.28, "least_direct_gap_slope_with_log_volume_eV": null, "hydrostatic_bulk_modulus_GPa": 167}, "structure": {"cell": {"a": 8.441, "c": 4.178}, "sites": [["Cu", "1a", 0, 0, 0], ["Mg", "2f", 0, 0.5, 0], ["Mg", "4j", 0.2447, 0.2447, 0], ["Mg", "4m", 0.2453, 0, 0.5], ["Mg", "4o", 0.2479, 0.5, 0.5], ["Al", "1c", 0.5, 0.5, 0], ["O", "1b", 0, 0, 0.5], ["O", "1d", 0.5, 0.5, 0.5], ["O", "2e", 0, 0.5, 0.5], ["O", "4k", 0.2509, 0.2509, 0.5], ["O", "4l", 0.269, 0, 0], ["O", "4n", 0.2717, 0.5, 0]], "relaxed_in": "r²SCAN", "starting_structure": "a calculated one from the Alexandria database"}, "ground_state": {"method": "r²SCAN", "program": "dft", "energy_above_hull_meV_per_atom": 71, "band_gap_eV": 0.98, "magnetic_order": "none"}, "notes_on_the_results": {"notes": ["With 2% less and more volume (steps of 0.02 in ln V), and the shape and atoms relaxed, the pressure changes by +3.48 and −3.20 GPa, which is a bulk modulus of 167 GPa. Each 1% of volume changes a by 0.35% and c by 0.31%.", "The r²SCAN gap changes by +88 meV when squeezed and by −83 meV when stretched, so dE/d ln V is −4.28 eV and dE/dP is 25.7 meV per GPa.", "The least direct gap is given no slope, since the cell folds the bands of a smaller one.", "The remaining notes are on the crystal's structure and ground state.", "Another structure of this formula, one from the Materials Project in space group Pmmm, lies 16 meV per atom below the crystal."]}, "run_times": {"this_property": ["r²SCAN relaxation in a fixed cell, 5 runs (32 atoms, 160 k-points): from 8 s (1 step) to 27 s (3 steps) on 16 vCPUs, summing to 77 s.", "r²SCAN single point with band energies, 3 runs (32 atoms, bands at 34 k-points): from 5 s to 16 s (both of those: 72 k-points) on 16 vCPUs, summing to 32 s.", "Together these used 29 vCPU-minutes."]}}